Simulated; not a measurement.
{"title": "A matched pair for the selective deposition of Ru: Ru(dmbd)(CO)₃, with no inhibitor, on H-terminated Si(110) and on SiOCH", "precursor": "Ru(dmbd)(CO)₃ [tricarbonyl(2,3-dimethylbutadiene)ruthenium]", "co-reactant": "H₂ [hydrogen]", "series": ["Selective deposition: Ru(dmbd)(CO)₃ [tricarbonyl(2,3-dimethylbutadiene)ruthenium], with no inhibitor, on two surfaces. The first is each member in turn, and the second is methylated amorphous SiO₂ (a model of SiOCH), with 2.8 Si–CH₃ and 1.4 OH per nm²"], "method": "Plane-wave PAW DFT, on periodic slabs. Learned potentials quenched any glass and proposed the poses and paths, and r²SCAN+rVV10 refined the lowest, so it gives the structures, bond lengths and charges. The other functionals' energies are single points on those structures, with hybrids only where the slab has a gap. A lower pose or path may exist, and only a few sorts of first reaction were searched.", "known_errors": "Such calculations failed our test of whether they predict a measured selectivity. A kinetic rule, which we fixed beforehand, turned their energies into a call of growth on one surface, on the other, or with no selectivity. It was right for 22 of 50 published cases (44%), where always saying “no selectivity” is right for 25. Of the 25 selective cases it got 6 and had 3 backwards, and it called 9 of the other 25 selective. Where all the functionals agreed it was right for 19 of 38. On 24 further cases it got 11, as does that same guess. This tests the slabs, the energies and that rule together, and says nothing of any one energy's accuracy. The simpler comparisons of rates that are given here weren't tested themselves, and neither they nor the methods' agreement should be read as a forecast of whether or where a film grows. Each surface is one small, ideal patch, which is taken to stay as it is. A rate is that of the most reactive site that was found, however scarce, so a face with few such sites can seem as reactive as one with many. Steps, grain boundaries, dirt, later reactions, the precursor's decomposition in the gas and the growth of nuclei are left out, so a ratio of first steps' rates isn't a film's selectivity. This method's transition states missed our check against measurements: r²SCAN+rVV10 put 18 of 19, mostly of small molecules on silicon and metals, lower against the gas than experiments do, and was off by 0.38 eV on average (76% of their mean size, or 3.7 decades in a rate at 250 °C), and rev-vdW-DF2 by 0.30 eV (59%). A second check judged r²SCAN+rVV10's mean errors by pass marks that we fixed beforehand. Its measurements are mostly of small molecules, and its desorptions mostly of weakly bound ones, near 200 K. The 55 free-energy barriers to desorption from metals were 22% off, mostly too high, which passes, but is no better than guessing one value for all (rev-vdW-DF2 was 30% off, mostly too low, and misses). Without Au and Ag r²SCAN+rVV10's error is 32%, which would miss. The 31 on bare oxides and graphite were 18% off, which passes (rev-vdW-DF2 was 29% off, and misses). The 20 prefactors of desorption were 1.5 decades off, mostly too high, which only just passes, but is no better than guessing one value for all. The 16 free-energy barriers to a first reaction on metals were 26% off, mostly too low, which misses (rev-vdW-DF2 was 26% off, mostly too low, and misses). The 14 free-energy barriers to a layer's decomposition on metals were 51% off, mostly too high, which misses, and is no better than guessing one value for all (rev-vdW-DF2 was 50% off, and misses). The worst was four times too high, in a perfect layer that left its fragments no free site, and 3 more layers gave no value. The 10 chances that a precursor reacts at a collision were 4.2 decades off, too high in 8, which misses, and is no better than guessing one value for all (rev-vdW-DF2 was 4.0 decades off, too high in 8, and misses). About half of those references are our estimates from the dose that saturates a face, whereas the calculation is for its best site. The 12 chances that H₂ or CH₄ reacts at a collision with a metal were 1.6 decades off, too high in 12, which passes (rev-vdW-DF2 was 1.0 decades off, too high in 10, and passes). The 43 full layers' densities were 27% off, which misses. On metals the outcome was right for 42 of 43 molecules that react on heating, and 18 of 27 that leave whole, which misses. Another 5 of its slowest cases hadn't ended. No rate was checked for a precursor of Mo, Ru or Hf, on a native oxide, or for any precursor on a layer. The SiOCH slab may not be in its lowest form. ", "definitions": "Energies are electronic ones, in eV, with no zero-point term. A binding energy, a top and a reaction energy count from the surface and the molecule apart, and are negative where they lie lower. A reaction's top is its highest saddle, or what stands in for one, and its products may lie higher still. Its barrier is that top above the whole molecule's bound state, as it's given. No barrier was searched between that state and the gas or a path's start, so the desorption barrier is taken as the binding's size. A reaction's values are those of the site where its path was followed, and its product may lie lower at another. A table of the fastest reaction's rates takes each method's own fastest at each temperature. A star marks what is bound to the surface, and ·H a molecule or ligand that has taken up a hydrogen.", "rates": {"about": "Rates are by transition-state theory, from each named method's energies on r²SCAN+rVV10's structures, with a value for each temperature. The spread is the range of the methods' logarithms. rev-vdW-DF2 and optB88-vdW are close kin, so their agreement shows little. Gases are ideal, with their translation, rigid rotation, symmetry number and spin. Calculated vibrations are r²SCAN+rVV10's harmonic ones, of the whole molecule and of the surface's light atoms that it engages. A small imaginary one counts as real, and any under 50 cm⁻¹ is raised to that. Estimated vibrations come from a rule of ours, which turns a gas's rigid motions into soft vibrations and is fitted to calculated ones, so their prefactors are only typical ones. On 919 calculated states, most of them outside that fit, it misses the free energy's thermal part by 12% on average (about 13-fold in a rate at 280 °C), and by far more with bulky ligands, so it's shifted to match a like calculated state where there is one. Where H₂ meets a precursor's fragment, the estimate for a top or an added product is instead the median of the like calculated ones, which misses those by 7% on average. Every site is taken to cover 0.2 nm², to match the calculated one, to ignore its neighbours and to trap each molecule that strikes it while it's empty. Desorption follows from that by detailed balance. “At once” marks a constant over kT/h, about 10¹³ s⁻¹, where this theory fails and no spread is given. A reaction's rate is how fast an unreacted site is converted for good, if that were its only reaction. A product can fall back until its by-product leaves, or until a further step uses it up, which is assumed to take a second. Only the time that a site spends unreacted is counted, so a rate can exceed that step's. The rate includes the wait for a molecule, so it can't exceed the collisions, and methods that all reach that limit may still differ on the barrier. Tunnelling, other conformers and a weakly bound molecule's free gliding are left out, so the spread isn't the whole error. These are single steps on an ideal face, and not rates of growth.", "celsius": [150, 250, 350], "pressures_Pa": {"precursor": 10, "co-reactant": 100}}, "surfaces": {"H-terminated Si(110)": {"is": "Si(110), with one H on each top Si atom", "slab's_band_edges_from_the_vacuum_eV": {"r²SCAN+rVV10": {"highest_filled": -5.3, "lowest_empty": -3.23}, "HSE06-D3(BJ)": {"highest_filled": -5.52, "lowest_empty": -3.02}}}, "SiOCH": {"is": "methylated amorphous SiO₂ (a model of SiOCH), with 2.8 Si–CH₃ and 1.4 OH per nm²", "note": "This is one patch of 1.5 nm² of one glass, whose sites differ from each other and from other patches'. It has strained small rings, and hollows about 5 Å deep. Its methyls are all on top, where a real low-k film also has them inside, and often pores.", "slab's_band_edges_from_the_vacuum_eV": {"r²SCAN+rVV10": {"highest_filled": -7.73, "lowest_empty": -1.43}, "HSE06-D3(BJ)": {"highest_filled": -8.57, "lowest_empty": -1.24}}}}, "precursor_on_the_clean_surfaces": {"H-terminated Si(110)": {"cell": "1.25 nm², 84 atoms before the gas, 2×2 k-points and 540 eV", "doubts": ["Some of these results are doubtful; see the notes after them."], "whole_molecule": {"held_by": "no bond or hydrogen bond, going by distances", "shortest_distances_Å": {"its H to the face's H": 2.3}, "binding_energy_eV": {"r²SCAN+rVV10": -0.46, "rev-vdW-DF2": -0.44, "optB88-vdW": -0.63, "HSE06-D3(BJ)": -0.54, "ωB97M-V": -0.55, "spread": "0.19 eV (41%)"}, "vibrations": "calculated", "desorption": {"log10_rate_constant_per_second": {"r²SCAN+rVV10": ["at once", "at once", "at once"], "rev-vdW-DF2": ["at once", "at once", "at once"], "optB88-vdW": [11.5, 12.7, "at once"], "HSE06-D3(BJ)": [12.5, "at once", "at once"], "ωB97M-V": [12.5, "at once", "at once"]}}}, "fastest_reaction_by_r²SCAN+rVV10_at_250_C": {"equation": "Ru(dmbd)(CO)₃ → Ru(dmbd)(CO)₂* + CO", "sort": "loss of its CO to the gas", "lengths_at_its_top_Å": {"Ru–C, parting": 2.81}, "barrier_eV": {"r²SCAN+rVV10": 1.64, "rev-vdW-DF2": 1.61, "optB88-vdW": 1.53, "HSE06-D3(BJ)": 1.6, "ωB97M-V": 1.51, "spread": "0.13 eV (8%)"}, "top_eV": {"r²SCAN+rVV10": 1.18, "rev-vdW-DF2": 1.17, "optB88-vdW": 0.9, "HSE06-D3(BJ)": 1.05, "ωB97M-V": 0.96, "spread": "0.28 eV (24%)"}, "reaction_energy_with_the_by_product_in_the_gas_eV": {"r²SCAN+rVV10": 0.92, "rev-vdW-DF2": 0.91, "optB88-vdW": 0.75, "HSE06-D3(BJ)": 0.68, "ωB97M-V": 0.55, "spread": "0.37 eV (40%)"}, "desorption_barrier_of_the_by_product_eV": {"r²SCAN+rVV10": 0.14, "rev-vdW-DF2": 0.14, "optB88-vdW": 0.2, "HSE06-D3(BJ)": 0.17, "ωB97M-V": 0.16, "spread": "0.06 eV (43%)"}, "vibrations": "calculated", "log10_prefactor_per_second_at_250_C": 13.4}, "log10_rate_of_the_fastest_reaction_per_site_per_second": {"r²SCAN+rVV10": [-15.1, -12.3, -10.4], "rev-vdW-DF2": [-15.0, -12.2, -10.3], "optB88-vdW": [-11.8, -9.6, -8.2], "HSE06-D3(BJ)": [-13.6, -11.1, -9.4], "ωB97M-V": [-12.6, -10.3, -8.7], "spread": [3.3, 2.7, 2.2]}, "other_reactions": [{"equation": "Si–H* + Ru(dmbd)(CO)₃ → Si–Ru(CO)₃(dmbd·H)*", "r²SCAN+rVV10": {"top_eV": 1.07, "reaction_energy_eV": 0.4}, "notes_on_the_results": {"doubts": ["At 250 °C its product mostly falls back."]}}], "notes_on_the_results": {"doubts": ["D3's coefficients for Ru switch near these structures, by a step of about 0.08 eV for each such atom, so HSE06-D3(BJ)'s values are less sure."]}}, "SiOCH": {"cell": "1.45 nm², 109 atoms before the gas, 1×1 k-points and 540 eV", "whole_molecule": {"held_by": "1 hydrogen bond between its O and the face's H", "shortest_distances_Å": {"its O to the face's H": 2.14}, "bader_charge_of_the_bound_molecule_e": 0.0, "binding_energy_eV": {"r²SCAN+rVV10": -0.69, "rev-vdW-DF2": -0.59, "optB88-vdW": -0.89, "HSE06-D3(BJ)": -0.77, "ωB97M-V": -0.72, "spread": "0.30 eV (43%)"}, "vibrations": "calculated", "desorption": {"log10_rate_constant_per_second": {"r²SCAN+rVV10": [11.8, "at once", "at once"], "rev-vdW-DF2": [12.9, "at once", "at once"], "optB88-vdW": [9.3, 11.1, 12.3], "HSE06-D3(BJ)": [10.8, 12.3, "at once"], "ωB97M-V": [11.3, 12.7, "at once"], "spread": [3.6, null, null]}}}, "fastest_reaction_by_r²SCAN+rVV10_at_250_C": {"equation": "O–H* + Ru(dmbd)(CO)₃ → O–Ru(CO)₃(dmbd·H)*", "doubts": ["Some of these results are doubtful; see the notes after them."], "sort": "addition of the face's O–H to its dmbd ligand and its Ru", "lengths_at_its_top_Å": {"O–H, parting": 1.56, "H–C, forming": 1.22, "Ru–O, forming": 2.97}, "bader_charge_of_the_gas's_atoms_at_its_end_e": 0.7, "barrier_eV": {"r²SCAN+rVV10": 1.22, "rev-vdW-DF2": 1.19, "optB88-vdW": 1.19, "HSE06-D3(BJ)": 1.28, "ωB97M-V": 1.23, "spread": "0.09 eV (7%)"}, "top_eV": {"r²SCAN+rVV10": 0.53, "rev-vdW-DF2": 0.6, "optB88-vdW": 0.3, "HSE06-D3(BJ)": 0.51, "ωB97M-V": 0.5, "spread": "0.30 eV (57%)"}, "reaction_energy_eV": {"r²SCAN+rVV10": -0.7, "rev-vdW-DF2": -0.55, "optB88-vdW": -0.91, "HSE06-D3(BJ)": -0.66, "ωB97M-V": -0.73, "spread": "0.36 eV (51%)"}, "vibrations": "calculated", "log10_prefactor_per_second_at_250_C": 12.1, "notes_on_the_results": {"doubts": ["By r²SCAN+rVV10 at 250 °C its product mostly falls back, so its rate rests on the assumed further step, and would be higher if that is quicker.", "A path with a saddle 0.34 eV lower was passed over, for its poorer product or its other stages."]}}, "log10_rate_of_the_fastest_reaction_per_site_per_second": {"r²SCAN+rVV10": [-9.1, -9.5, -9.6], "rev-vdW-DF2": [-10.1, -10.9, -9.9], "optB88-vdW": [-6.3, -7.4, -7.6], "HSE06-D3(BJ)": [-9.0, -9.9, -9.7], "ωB97M-V": [-8.7, -9.1, -9.5], "spread": [3.8, 3.5, 2.3]}, "other_reactions": [{"equation": "Ru(dmbd)(CO)₃ → Ru(dmbd)(CO)₂* + CO", "r²SCAN+rVV10": {"top_eV": 0.94, "reaction_energy_with_the_by_product_in_the_gas_eV": 1.06}}]}}, "co_reactant_on_what_the_precursor_leaves_at_250_C": {"SiOCH": {"the_fragment": "It's the product of O–H* + Ru(dmbd)(CO)₃ → O–Ru(CO)₃(dmbd·H)*. The fragment is taken as given. By r²SCAN+rVV10 at 250 °C and 10 Pa it forms at 10^-7.8 s⁻¹ for each site, and falls back at 10^1.6 s⁻¹. ·H₂ marks a ligand that has taken up two hydrogens. An atom that is called the face's may be the fragment's.", "cell": "1.45 nm², 132 atoms before the gas, 1×1 k-points and 540 eV", "whole_molecule": {"held_by": "no bond or hydrogen bond, going by distances", "shortest_distances_Å": {"its H to the face's O": 2.68}, "bader_charge_of_the_bound_molecule_e": 0.0, "binding_energy_eV": {"r²SCAN+rVV10": -0.07, "rev-vdW-DF2": -0.08, "optB88-vdW": -0.1, "HSE06-D3(BJ)": -0.08, "ωB97M-V": -0.08, "spread": "0.03 eV"}, "vibrations": "calculated", "desorption": {"log10_prefactor_per_second_at_250_C": 12.6, "log10_rate_constant_per_second": {"r²SCAN+rVV10": [12.8, 12.8, 12.7], "rev-vdW-DF2": [12.7, 12.7, 12.7], "optB88-vdW": [12.4, 12.5, 12.5], "HSE06-D3(BJ)": [12.7, 12.7, 12.6], "ωB97M-V": [12.7, 12.7, 12.7], "spread": [0.4, 0.3, 0.2]}}}, "fastest_reaction_by_r²SCAN+rVV10_at_250_C": {"equation": "Ru(CO)₃(dmbd·H)* + H₂ → RuH(CO)₃* + dmbd·H₂", "doubts": ["Some of these results are doubtful; see the notes after them."], "sort": "transfer of its hydrogen to the fragment's dmbd·H", "lengths_at_its_top_Å": {"H–H, parting": 1.06, "H–C, forming": 1.55, "Ru–H, forming": 1.7}, "barrier_eV": {"r²SCAN+rVV10": 1.05, "rev-vdW-DF2": 1.06, "optB88-vdW": 1.09, "HSE06-D3(BJ)": 0.91, "ωB97M-V": 1.07, "spread": "0.18 eV (17%)"}, "top_eV": {"r²SCAN+rVV10": 0.98, "rev-vdW-DF2": 0.98, "optB88-vdW": 0.98, "HSE06-D3(BJ)": 0.82, "ωB97M-V": 0.99, "spread": "0.17 eV (17%)"}, "reaction_energy_with_the_by_product_in_the_gas_eV": {"r²SCAN+rVV10": 0.89, "rev-vdW-DF2": 0.85, "optB88-vdW": 1.04, "HSE06-D3(BJ)": 0.66, "ωB97M-V": 0.86, "spread": "0.38 eV (43%)"}, "the_same_with_the_product_settled_to_a_lower_form_which_the_rates_do_not_use_eV": {"r²SCAN+rVV10": 0.75, "rev-vdW-DF2": 0.75, "optB88-vdW": 0.87, "HSE06-D3(BJ)": 0.5, "ωB97M-V": 0.71, "spread": "0.37 eV (49%)"}, "desorption_barrier_of_the_by_product_eV": {"r²SCAN+rVV10": 0.79, "rev-vdW-DF2": 0.71, "optB88-vdW": 0.96, "HSE06-D3(BJ)": 0.74, "ωB97M-V": 0.87, "spread": "0.25 eV (32%)"}, "vibrations": "calculated", "log10_prefactor_per_second_at_250_C": 11.5, "notes_on_the_results": {"doubts": ["A stretch of its way has no located saddle, and a higher one may lie there."]}}, "log10_rate_of_the_fastest_reaction_per_site_per_second": {"r²SCAN+rVV10": [-7.3, -4.9, -3.1], "rev-vdW-DF2": [-7.3, -4.8, -2.8], "optB88-vdW": [-6.9, -4.2, -2.4], "HSE06-D3(BJ)": [-5.4, -3.5, -2.1], "ωB97M-V": [-5.7, -3.1, -1.3], "spread": [1.9, 1.8, 1.8]}, "other_reactions": [{"equation": "Ru(CO)₃(dmbd·H)* + H₂ → RuH(CO)₃(dmbd·H)* + H*, with that H on an atom that held the fragment", "r²SCAN+rVV10": {"top_eV": 1.14, "reaction_energy_eV": 0.38}, "notes_on_the_results": {"doubts": ["At 250 °C its product mostly falls back."]}}, {"equation": "Ru(CO)₃(dmbd·H)* + H₂ → Ru(CO)₂(dmbd·H)(H₂)* + CO", "doubts": ["Some of these results are doubtful; see the notes after them."], "r²SCAN+rVV10": {"top_eV": 1.34, "reaction_energy_with_the_by_product_in_the_gas_eV": 1.06}, "notes_on_the_results": {"doubts": ["Its saddle is very loose, or another motion's."]}}]}}, "comparison": {"about": "These are calculated steps on ideal slabs, and no forecast of whether or where a film grows, even where the methods agree. A rule that we built on such steps called 22 of 50 published cases of selective deposition rightly (44%), where always saying “no selectivity” gets 25. What follows comes from the same states as the rates above. The precursor's uptake is how often an empty site gains it for at least a second. Where the bound molecule stays that long, every collision is assumed to count, less any that a calculated saddle before that state turns back. Otherwise it's the collisions times the chance of its likeliest reaction that leaves its central atom there. It has a range where a product can fall back or carry that atom off, or where the whole molecule, if it ignored its neighbours, would fill most sites but leaves within a second, as the further step that uses that state up takes a second or no time. Where r²SCAN+rVV10 has a by-product leave within that second, its calculated exit is the further step, and gives no range.", "log10_of_the_precursor's_uptake_on_H-terminated Si(110)_over_that_on_SiOCH": {"r²SCAN+rVV10": ["-6.0 to -4.1", "-4.5 to -1.3", "-3.4 to 0.5"], "rev-vdW-DF2": ["-4.9 to -2.9", "-3.8 to 0.2", "-2.8 to 0.9"], "optB88-vdW": [-5.5, "-4.1 to -2.3", "-3.1 to -0.6"], "HSE06-D3(BJ)": ["-4.6 to -1.4", "-3.5 to 1.3", "-2.6 to 2.5"], "ωB97M-V": [-3.9, "-2.7 to -1.1", "-1.9 to 0.8"], "spread": [4.1, 3.6, 3.1]}, "at_250_C": "By r²SCAN+rVV10, on H-terminated Si(110) the precursor is taken up by reacting (Ru(dmbd)(CO)₃ → Ru(dmbd)(CO)₂* + CO), at under 10^-10 s⁻¹. On SiOCH the precursor is taken up by reacting (O–H* + Ru(dmbd)(CO)₃ → O–Ru(CO)₃(dmbd·H)*), at about 10^-9 s⁻¹, or at about 10^-8 s⁻¹ if that product, which can fall back, is used up at once. On SiOCH that reaction may have an easier way than the one that is given, so the rate may be too low. Its calculated uptake is at least tenfold faster on SiOCH by r²SCAN+rVV10, optB88-vdW and ωB97M-V, but left undecided between the two by rev-vdW-DF2 and HSE06-D3(BJ). It's under 10^-4 s⁻¹ on both by all 5 methods."}}